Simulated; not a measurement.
{"fragment": "TaCl", "formula": "TaCl", "covered_by": "Si*, 24 in the cell, or 15.7 a nm²", "face": "TaSi₂(10-12)", "about": "Part of a network of reactions for the thermal atomic layer deposition of TaSi2 on itself. The slab was cut from the crystal at rev-vdW-DF2's lattice (a = 4.800, c = 6.586 Å), and is 7.6 Å thick, with its lowest 52% of atoms held and Si outermost. In rev-vdW-DF2 it had the lowest surface energy of 24 endings of 6 low-index faces that aren't polar, each in its smallest cell, at chemical potentials midway between those of the film's equilibria with its two neighbouring solids. In rev-vdW-DF2's tests of this slab with Cl, CO and an adatom, a finer k-mesh than the energies' moved an energy of adsorption by up to 0.009 eV (0.6%), a wider cell (where the site was the same) by 0.01 eV (0.7%), and more held layers by 0.06 eV (3.8%), where the percentages are of those energies' mean size.", "method": "Plane-wave PAW DFT in our DFT code. rev-vdW-DF2 made the structures and vibrations, from starts that learned potentials proposed, and r²SCAN+rVV10, optB88-vdW and RPBE are single points on those structures. optB88-vdW is close kin to rev-vdW-DF2, so their agreement shows little. RPBE has no dispersion, so it binds large fragments too weakly, to the slab and to each other. A star marks what is adsorbed. Energies are electronic, with no zero-point energy unless they say so. PET-MAD ran with D3 dispersion. The slab is Ta27Si60, with its lowest 45 atoms held, in a cell of 1.53 nm² by 25 Å, with a dipole correction. Its k-mesh is 2×2 shifted for structures and 3×3 shifted for energies, which are extrapolated from a Gaussian smearing of 0.2 eV. Each energy had a search for lower electronic states. rev-vdW-DF2's also tested for a magnet, and the other methods have spin only where it found one. In a bond or a structure the slab's atoms are marked (s) and the layer's (l), and z is from the slab's highest atom under the layer alone. Atoms count as bonded within 1.22 times the sum of their covalent radii plus 0.1 Å, and hollows of different stacking aren't told apart. Wavenumbers are with the slab held still, so by the reduced mass the stretch of a bond to one of its atoms is too low, by up to about half where that atom is much the lighter. The layer is held still too, so the stretch of a heavy atom's bond to one of its light atoms can be several times too low. The layer serves as the surface. Its atoms stay near their places in the lowest arrangement found in which all touch the slab, and none of the slab's moves by over about 1.8 Å. Each energy is taken against that layer alone. Whatever the equation names is added to the whole layer. Whether such a layer would form, or last at a process's temperature, isn't tested here.", "the_layer_alone_in_rev-vdW-DF2": {"copies_by_their_bonds": {"Si to 1 Si": 7, "Si to 1 Si and 1 Ta": 4, "Si to 2 Si and 1 Ta": 4, "Si to 3 Si and 1 Ta": 3, "no bond to the slab": 2, "Si to 1 Si and 2 Ta": 2, "Si to 3 Si and 2 Ta": 1, "Si to 2 Si and 2 Ta": 1}, "contacts_of_bonding_length_between_copies": {"Si–Si": 36}, "it_rebuilds_the_face": "It moves atoms of the slab by up to about 1.6 Å."}, "known_errors": ["Against 9 binding energies of H, O and small molecules on Ru, Rh and Ir, derived from measurements, the mean absolute error was 0.33 eV (29% of the mean size) in rev-vdW-DF2, 0.49 (43%) in r²SCAN+rVV10, 0.33 (29%) in optB88-vdW and 0.29 (25%) in RPBE. In rev-vdW-DF2, all of them were too strong. RPBE's error is mostly that of NH₃ and two alkanes, which it binds too weakly or not at all. In rev-vdW-DF2, 7 differences between them of over 0.2 eV (0.61 on average) were 25% off, and 100% had the right sign. So rev-vdW-DF2 missed our pass mark (0.2 eV and 25%, with differences under 50% off and 85% right in sign). Trends between faces are barely tested. No measured case had a halogen, a precursor or a large ligand, or was on Mo or a compound.", "In all 26 whole reactions that were checked against tabulated enthalpies (of metal halides, carbonyls and RuO₄), all four methods put the way from the gaseous precursor to the film too far uphill, by a mean 1.6 to 1.9 eV a molecule (47% to 57% of the mean size). Their spread doesn't show this error, and how it's shared among the steps is unknown.", "That check is of clean faces. Among spectators only two values were checked, water's binding among O on Ru and CO's barrier to burning among O on Rh (with 0.44 of a layer, against the measured 0.5), and the mean absolute error was 0.18 eV (20% of the mean size) in rev-vdW-DF2, 0.33 (37%) in r²SCAN+rVV10, 0.18 (21%) in optB88-vdW and 0.27 (30%) in RPBE. These are too few for a pass.", "A lower arrangement may exist. A fragment that is no step's reactant has seldom had such a start.", "Of 161 random states and tops on covered faces, a search twice as long from another seed found one lower by over 0.1 eV for 29 (18%), by 1.12 eV at most, and only a higher one for 25. It found one for 1 of the 2 that had none.", "In 14 random cases with no spin in the narrower cells, VASP's r²SCAN+rVV10 gave the saddles' heights over their two ends within 0.008 eV of this program's on average (1.0% of their mean size), and 0.04 eV at worst."], "search": "The learned potential PET-MAD relaxed 40 starts, and then 16 changes to the lowest. Another learned potential relaxed the lowest again, with more starts. DFT relaxed 5 of the proposed structures.", "reaction": "Ta(solid) + HCl(g) → TaCl* + 0.5 H2(g)", "its_energy_eV": {"covered": {"rev-vdW-DF2": -2.32, "r²SCAN+rVV10": -2.57, "optB88-vdW": -2.36, "RPBE": -1.98, "range": "0.59 eV, 26% of their mean size (0.25 eV without RPBE)", "signs": "agree"}, "clean": {"rev-vdW-DF2": -1.68, "r²SCAN+rVV10": -1.9, "optB88-vdW": -1.7, "RPBE": -1.63}}, "rise_from_the_clean_face_eV": {"rev-vdW-DF2": -0.64, "r²SCAN+rVV10": -0.68, "optB88-vdW": -0.66, "RPBE": -0.35, "range": "0.33 eV, 57% of their mean size (0.04 eV without RPBE)", "signs": "agree"}, "in_rev-vdW-DF2": {"bonded": "Ta to 7 Si and 1 Ta", "bonded_on_the_clean_face": "Ta to 5 Si and 2 Ta", "bonds_to_the_slab_Å": {"Ta1–Si(l)": [2.52, 2.57, 2.57, 2.66, 2.73], "Ta1–Si(s)": [2.64, 2.86], "Ta1–Ta(s)": [3.29]}, "own_bonds_Å": {"Ta1–Cl2": 2.35}, "bader_charge_e": 0.54, "bader_charges_e": {"Ta1": 1.12, "Cl2": -0.58}, "work_function_eV": {"the_layer_alone": 4.69, "with_it": 4.82}, "wavenumbers_cm-1": "57 96 110 146 165 326", "structure_Å": "Ta1 0.00 0.00 1.30; Cl2 -0.68 0.91 3.36; Ta(s) -0.58 -1.22 -1.69; Si(s) 0.47 1.17 -1.01; Si(s) 1.66 -1.62 -0.37; Si(l) -1.05 -2.30 0.81; Si(l) 1.44 -1.86 2.20; Si(l) -2.21 0.19 0.01; Si(l) 2.44 0.83 0.62; Si(l) -1.03 2.38 0.45"}, "doubts": ["Some of these results are doubtful; see the notes after them."], "notes_on_the_results": {"doubts": ["In rev-vdW-DF2 1 of 5 starts of TaCl* didn't stay as they were. The lowest of those moved an atom of the surface by 1.7 Å, 0.72 eV above the given state.", "The layer itself may not last. In rev-vdW-DF2 a structure of it in which a copy rose out of contact with the slab lay 0.34 eV lower, and was set aside."]}, "run_times": ["a search for a fragment's layers with the learned potential PET-MAD (120 atoms): 3,167 s on 16 vCPUs (AMD EPYC).", "anneals by molecular dynamics, and relaxations with a learned potential, and not DFT (111 atoms): 125 s on one shared H100.", "relaxations with a learned potential, and not DFT, 2 runs (111 to 113 atoms): 2 to 9 s each on one shared H100.", "rev-vdW-DF2 relaxation of a slab in our DFT code, 10 runs (111 to 113 atoms): 76 to 395 s each on 16 vCPUs (AMD EPYC, Intel Xeon).", "rev-vdW-DF2 single point on a slab in our DFT code, with a search for lower electronic states, 4 runs (111 to 113 atoms): 102 to 619 s each on 16 vCPUs (AMD EPYC, Intel Xeon).", "a search for a fragment's poses with the learned potential PET-MAD (113 atoms): 291 s on 16 vCPUs (AMD EPYC).", "r²SCAN+rVV10 single point on a slab in our DFT code, with a search for lower electronic states, 2 runs (111 to 113 atoms): 182 to 198 s each on 16 vCPUs (AMD EPYC).", "optB88-vdW single point on a slab in our DFT code, with a search for lower electronic states, 2 runs (111 to 113 atoms): 69 to 78 s each on 16 vCPUs (AMD EPYC).", "RPBE single point on a slab in our DFT code, with a search for lower electronic states, 2 runs (111 to 113 atoms): 58 to 93 s each on 16 vCPUs (AMD EPYC, Intel Xeon).", "rev-vdW-DF2 force constants of an adsorbate by finite differences in our DFT code (113 atoms): 239 s on 16 vCPUs (AMD EPYC)."]}